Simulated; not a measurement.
{"formula": "BaPdSb", "space_group": "P-6m2", "property": "Mössbauer parameters", "of": {"nucleus": "121Sb"}, "method": {"name": "r²SCAN+rVV10", "program": "dft", "known_error": "In our tests its isomer shifts missed 16 measured ones by 0.5 mm/s on average, and its quadrupole couplings missed 83 measured ones of various elements, three of them Sb's, by 10% in the median."}, "notes": ["The parameters are for atoms at rest. Velocities are for the γ ray of 37.13 keV. The coupling is eQVzz, for the ground level's tabulated quadrupole moment Q of −543 mb (Stone, IAEA, INDC(NDS)-0833, 2021).", "The isomer shift is against InSb, from the density at the nucleus by a straight line that is fitted to the measured shifts of 16 sites. In our tests that line put InSb itself at +0.47 mm/s, and not at zero. How well it ranks similar crystals hasn't been tested.", "Spin–orbit coupling is left out, which can move the gradients at and beside Sb. In our tests it moved some heavy elements' by next to nothing, and Bi's in Bi₂Se₃ by over half."], "values": {"sites": {"Sb": {"isomer_shift_mm_per_s": 1.25, "quadrupole_coupling_mm_per_s": 6.65, "Vzz_1e21_V_per_m2": -15.2, "asymmetry": 0, "Vzz_axis": "along c"}}}, "structure": {"cell": {"a": 4.577, "c": 4.903}, "sites": [["Ba", "1a", 0, 0, 0], ["Pd", "1d", "1/3", "2/3", 0.5], ["Sb", "1f", "2/3", "1/3", 0.5]], "relaxed_in": "r²SCAN+rVV10", "starting_structure": "a calculated one, made by putting other elements into a structure from the Materials Project or the Crystallography Open Database and relaxing it with the learned potential PET-OMat"}, "ground_state": {"method": "r²SCAN+rVV10", "program": "dft", "energy_above_hull_meV_per_atom": 0, "magnetic_order": "none"}, "notes_on_the_results": {"notes": ["By Löwdin's projections, Sb's valence shell holds 1.52 s and 3.69 p electrons, of which the p orbital along the axis of Vzz holds 1.36 electrons, and the two across it 1.17 each on average. These counts move charge from anions to cations, so they compare only between sites with like neighbours, and to about 0.03 electron. In our tests an imbalance of under 0.2 electron followed the gradient poorly. In a few test crystals an s electron was worth about −19 mm/s of shift, and a p electron +1."]}, "run_times": {"this_property": ["r²SCAN+rVV10 single point with electric field gradients (3 atoms, 14,375 k-points): 16 s on 16 vCPUs (AMD EPYC).", "r²SCAN+rVV10 single point with electric field gradients (3 atoms, 5,508 k-points): 27 s on 4 vCPUs (AMD EPYC).", "r²SCAN+rVV10 single point (3 atoms, 3,150 k-points): 27 s on 4 vCPUs (AMD EPYC).", "Together these used 7.9 vCPU-minutes."]}}